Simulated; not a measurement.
{"step": "TiHCl3* → TiCl3* + H*", "face": "Al₃Ti(110)", "about": "Part of a network of reactions for the thermal atomic layer deposition of Al3Ti on itself. The slab was cut from the crystal at rev-vdW-DF2's lattice (a = 3.833, c = 8.610 Å), and is 8.1 Å thick, with its lowest 57% of atoms held and Al outermost. In rev-vdW-DF2 it had the lowest surface energy of 23 endings of 9 low-index faces that aren't polar, each in its smallest cell, at chemical potentials midway between those of the film's equilibria with its two neighbouring solids. In rev-vdW-DF2's tests of this slab with Cl, CO and an adatom, a finer k-mesh than the energies' moved an energy of adsorption by up to 0.03 eV (1.9%), a wider cell (where the site was the same) by 0.007 eV (0.5%), and more held layers by 0.07 eV (4.5%), where the percentages are of those energies' mean size.", "method": "Plane-wave PAW DFT in our DFT code. rev-vdW-DF2 made the structures and vibrations, from starts that learned potentials proposed, and r²SCAN+rVV10, optB88-vdW and RPBE are single points on those structures. optB88-vdW is close kin to rev-vdW-DF2, so their agreement shows little, and RPBE has no dispersion, so it binds large fragments too weakly. A star marks what is adsorbed. Each fragment is alone in its cell on a clean face, where a film that grows is crowded and rough. Energies are electronic, with no zero-point energy unless they say so. The slab is Al66Ti18, with its lowest 48 atoms held, in a cell of 1.40 nm² by 25 Å, with a dipole correction. Its k-mesh is 2×2 shifted for structures and 3×3 shifted for energies, which are extrapolated from a Gaussian smearing of 0.2 eV. Each energy had a search for lower electronic states. rev-vdW-DF2's also tested for a magnet, and the other methods have spin only where it found one. Wavenumbers are with the slab held still, so by the reduced mass the stretch of a bond to one of its atoms is too low, by up to about half where that atom is much the lighter. Reactants and products are each at their lowest found, and apart, from runs that aren't among those timed here. Atoms count as bonded within 1.22 times the sum of their covalent radii plus 0.1 Å, and hollows of different stacking aren't told apart.", "search": "The learned potential PET-MAD began 18 scans and 40 guesses with the bonds half made, and refined the lowest, which it also tried at 24 other places. Another learned potential climbed from 32 copies of the lowest tops. DFT tried 2 of the lowest paths, and a lower one may exist. Moves between sites and conformers are taken to be faster than the step. One calculator jumped between all these structures, which is the likely cause of any warning on its trajectory's energy.", "known_errors": ["Against 15 barriers of small molecules on Ru, Rh, Ir and NiAl, derived from measurements (three are those of functionals that match molecular beams, one of them RPBE), the mean absolute error was 0.41 eV (46% of the mean size) in rev-vdW-DF2, 0.50 (55%) in r²SCAN+rVV10, 0.35 (39%) in optB88-vdW and 0.16 (18%) in RPBE. On average rev-vdW-DF2 put the 7 from the gas 0.56 eV (77%) too low, the 5 splittings on the surface 0.29 eV (31%) too low and the 3 recombinations 0.28 eV (22%) too high. In rev-vdW-DF2, 29 differences between them of over 0.2 eV (0.87 on average) were 58% off, and 86% had the right sign. So rev-vdW-DF2 missed our pass mark (0.2 eV and 25%, with differences under 50% off and 85% right in sign). RPBE met it. Trends between faces are barely tested. No measured case had a halogen, a precursor or a large ligand, or was on Mo or a silicide.", "In all 26 whole reactions that were checked against tabulated enthalpies (of metal halides, carbonyls and RuO₄), all four methods put the way from the gaseous precursor to the film too far uphill, by a mean 1.6 to 1.9 eV a molecule (47% to 57% of the mean size). Their spread doesn't show this error, and how it's shared among the steps is unknown.", "A random 162 steps were searched again on PET-MAD alone, about three times as hard and from another seed. In rev-vdW-DF2 its top was over 0.1 eV lower (about 14% of a typical barrier) in 24, and that much higher in 11. Only 10 of the lower ones were converged saddles that lead to the products, and those were at most 0.5 eV lower.", "As a test of the program alone, VASP made r²SCAN+rVV10 single points on the same structures for 1099 steps of smaller fragments without spin. Its barriers differed from our DFT code's by a mean 0.004 eV (0.6% of their mean size), and by at most 0.03."], "outcome": "The top is a saddle that was converged on DFT's forces, with a negative curvature along its mode. DFT relaxations from its two sides gave the structures before and after it. Those could stop at 0.05 eV/Å, so either may be a shelf and no true minimum.", "top_above_the_reactants_eV": {"rev-vdW-DF2": 0.76, "r²SCAN+rVV10": 0.73, "optB88-vdW": 0.78, "RPBE": 0.71, "range": "0.07 eV, 9% of their mean size (0.05 eV without RPBE)"}, "reaction_energy_eV": {"rev-vdW-DF2": 0.4, "r²SCAN+rVV10": 0.3, "optB88-vdW": 0.42, "RPBE": 0.39, "range": "0.12 eV, 32% of their mean size (0.12 eV without RPBE)", "signs": "agree"}, "rates": {"about": "By transition-state theory, at kT/h over the highest in free energy of the top and the two sides, with no tunnelling, diffusion or count of equivalent paths. Where two fragments meet, a constant is per site, and is to be multiplied by both coverages. The adsorbate's atoms vibrate harmonically on a rigid slab, with imaginary modes and those under 50 cm⁻¹ raised to that, which understates the entropy of what is loosely bound.", "°C": [200, 300, 400], "forward": {"rev-vdW-DF2_zero_point_change_to_the_top_eV": -0.09, "rev-vdW-DF2_prefactor_over_the_top_at_300_°C_per_s": "3.1e+13", "log10_rate_constant_per_s": {"rev-vdW-DF2": [6.2, 7.6, 8.5], "r²SCAN+rVV10": [6.6, 7.9, 8.8], "optB88-vdW": [6.1, 7.4, 8.4], "RPBE": [6.8, 8.0, 8.9], "range": [0.7, 0.6, 0.5], "range_without_RPBE": [0.5, 0.5, 0.4]}}, "backward": {"rev-vdW-DF2_zero_point_change_to_the_top_eV": -0.06, "rev-vdW-DF2_prefactor_over_the_top_at_300_°C_per_s": "1.1e+13", "log10_rate_constant_per_s": {"rev-vdW-DF2": [9.7, 10.3, 10.8], "r²SCAN+rVV10": [9.0, 9.7, 10.3], "optB88-vdW": [9.8, 10.4, 10.9], "RPBE": [10.2, 10.7, 11.1], "range": [1.2, 1.0, 0.8], "range_without_RPBE": [0.8, 0.7, 0.6]}}}, "in_rev-vdW-DF2": {"apart": {"TiHCl3*": "Ti to 4 Al and 1 Ti; Cl to 1 Al (×3); H to 1 Al", "TiCl3*": "Ti to 4 Al and 1 Ti; Cl to 1 Al (×3)", "H*": "H to 2 Al and 1 Ti"}, "along_the_path": {"before": {"eV_against_the_top_on_the_structures_mesh": -0.75, "parting_Ti1–H5_Å": 1.86, "bonded": "Ti to 4 Al and 1 Ti; Cl to 1 Al (×3); H to 1 Al"}, "top": {"eV_against_the_top_on_the_structures_mesh": 0.0, "parting_Ti1–H5_Å": 2.96, "bonded": "Ti to 4 Al and 1 Ti; Cl to 1 Al (×3); H to 1 Al"}, "after": {"eV_against_the_top_on_the_structures_mesh": -0.04, "parting_Ti1–H5_Å": 3.49, "bonded": "Ti to 4 Al and 1 Ti; Cl to 1 Al (×3); H to 2 Al"}}, "at_the_top": {"bonds_to_the_slab_Å": {"Ti1–Ti(s)": [2.68], "Ti1–Al(s)": [2.92, 2.93, 2.93, 2.97], "Cl2–Al(s)": [2.38], "Cl3–Al(s)": [2.4], "Cl4–Al(s)": [2.51], "H5–Al(s)": [1.72]}, "own_bonds_Å": {"Ti1–Cl2": 2.42, "Ti1–Cl3": 2.4, "Ti1–Cl4": 2.33}, "bader_charge_e": -1.85, "bader_charges_e": {"Ti1": 1.17, "Cl2": -0.75, "Cl3": -0.76, "Cl4": -0.72, "H5": -0.79}, "work_function_eV": {"clean": 4.3, "with_it": 4.54}, "d_band_centre_of_the_bonded_atoms_when_clean_eV": 1.23, "moment_of_the_cell_μB": 0.16, "largest_move_of_a_slab_atom_Å": 0.12, "wavenumbers_cm-1": "533i 50 65 83 105 128 136 160 166 182 275 286 346 443 1339", "structure_Å": "Ti1 0.00 0.00 1.44; Cl2 -1.62 -1.54 2.37; Cl3 -1.15 1.86 2.44; Cl4 1.77 -1.24 2.31; H5 2.37 1.76 1.26; Ti(s) -0.07 0.00 -1.24; Al(s) -1.44 -2.16 0.09; Al(s) 1.30 2.18 -0.02; Al(s) 1.35 -2.16 0.02; Al(s) -1.46 2.20 0.09"}}, "doubts": ["Some of these results are doubtful; see the notes after them."], "notes_on_the_results": {"doubts": ["TiCl3* has a moment in r²SCAN+rVV10 that differs from rev-vdW-DF2's by over 2 μB, so that energy may include the slab's own magnetism.", "The top has a moment in r²SCAN+rVV10 that differs from rev-vdW-DF2's by over 2 μB, so that energy may include the slab's own magnetism."]}, "run_times": ["a search for a fragment's poses with the learned potential PET-MAD (89 atoms): 664 s on 16 vCPUs (Intel Xeon).", "a search for a step's saddles with the learned potential PET-MAD (89 atoms): 381 s on 16 vCPUs (AMD EPYC).", "rev-vdW-DF2 search for a saddle and its ends in our DFT code, with the learned potential PET-MAD choosing the steps (89 atoms): 677 s on 16 vCPUs (AMD EPYC).", "rev-vdW-DF2 relaxation of a slab in our DFT code (84 atoms): 22 s on 16 vCPUs (AMD EPYC).", "rev-vdW-DF2 single point on a slab in our DFT code, with a search for lower electronic states, 3 runs (84 to 89 atoms): 16 to 228 s each on 16 vCPUs (AMD EPYC).", "r²SCAN+rVV10 single point on a slab in our DFT code, with a search for lower electronic states, 2 runs (84 to 89 atoms): 87 to 1,969 s each on 16 vCPUs (AMD EPYC, Intel Xeon).", "optB88-vdW single point on a slab in our DFT code, with a search for lower electronic states, 2 runs (84 to 89 atoms): 23 to 287 s each on 16 vCPUs (AMD EPYC).", "RPBE single point on a slab in our DFT code, with a search for lower electronic states, 2 runs (84 to 89 atoms): 21 to 265 s each on 16 vCPUs (AMD EPYC, Intel Xeon).", "searches for saddles and their ends with a learned potential, and not DFT (89 atoms): 16 s on one shared H100.", "rev-vdW-DF2 force constants of an adsorbate by finite differences in our DFT code (89 atoms): 1,797 s on 16 vCPUs (Intel Xeon)."]}